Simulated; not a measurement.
{"property": "capture of carriers at a defect's level", "host": "rutile TiO₂", "formula": "TiO2", "space_group": "P4_2/mnm", "defect": "Zn on a site of Ti", "symbol": "Zn_Ti", "level": "(0/-1)", "method": "Every value is calculated by DFT, and not measured, in our plane-wave PAW DFT code. Each is under its method's name: the screened hybrid HSE06; DD-r²SCAN, which is r²SCAN with a share of 1/ε∞ = 0.143 of unscreened exact exchange; the middle-range hybrid HISS; or plain r²SCAN, whose gap is too narrow. The cell has 144 sites, on r²SCAN's lattice, with one mean-value k-point and smooth cutoffs centred on 510 eV (HSE06 and HISS) and 540 eV (DD-r²SCAN and r²SCAN). Each charge's start came from a search of many sites, shapes and spins in r²SCAN and HSE06. HSE06 relaxed those starts. To find two states that a downhill path joins, one charge's structure is then given the other charge and relaxed. Each method relaxed both states at those spins, and followed each along the line through the minima, with closed shells kept unpolarised. Lower electronic states were searched for at both minima's structures, and not at the other points. The points take a looser SCF tolerance than the default, which moved a test's energy by under 0.2 meV. Where the carrier leaves its orbital on the defect, the difference of the two curves is extended as a straight line. Levels have Kumagai and Oba's correction (Phys. Rev. B 89, 195205), and count from that method's own band edges. The ions beyond the cell are added, as a second vibration that a point charge displaces, to the relaxation energies, Huang–Rhys factors, light, barriers and cross-sections. Cross-sections follow Alkauskas, Yan and Van de Walle (Phys. Rev. B 90, 075202), on each method's anharmonic curves. All take HSE06's electron–phonon coupling with the bands within 26 meV of the edge, uncorrected for the cell's charge, and a point charge's Sommerfeld factor at HSE06's harmonic mean mass. That analysis is by our own code. There is no spin–orbit coupling, dispersion term, vibrational entropy or narrowing of the gap by vibrations.", "lab_check": {"result": "This kind missed most of the marks that were set before it was compared with measurements. Only its levels passed. The figures are HSE06's, mostly for Si, Ge and GaN, and no gate oxide or silicon nitride was checked.", "levels": "Passed in HSE06 and DD-r²SCAN, and missed in the other two. 55 of 57 were found, and missed by 0.13 eV on average (10% of the gap), and by up to 0.67. DD-r²SCAN's missed by 0.13, HISS's by 0.18 and r²SCAN's by 0.28. Differences within a host missed by 0.14 eV, which is 90% of their mean size, though those over 0.2 eV had the right sign in 93% of pairs. The only three in oxides (Ga₂O₃ and ZnO) were all about 0.4 eV too shallow (34 to 71% of their depth). HSE06's gaps of GaN and AlN are 8% too narrow, and the other hybrids' 5 to 16% too wide. Oxides' gaps may be further off.", "relaxation_energies": "Missed. 20 were too large by 0.17 eV on average (53% of the measured mean), as an offset and not a factor, and the other hybrids' were larger still. In GaN about 0.07 eV of that comes from how the measured ones are defined. Changes within a host were good to 28%, and those over 0.1 eV had the right sign in 96% of pairs. Ten phonon energies were 37% too low, largely as they leave out the ions beyond the cell.", "light": "Missed. All 16 energies were too low, by 0.45 eV on average (17%; DD-r²SCAN's missed by 12% and HISS's by 11%) and by up to 1.3 in ZnO, though changes over 0.2 eV within a host all had the right sign. Ten widths in GaN were within 11% on average, but their order was unreliable.", "cross_sections": "Missed badly. 30 of 44 got a value. The 16 that release under three times their relaxation energy were off by a median factor of 10, and by up to 10⁵. The other 14 were off by a median factor of about 6,000, and by up to 10¹⁰ or more, nearly all too low, as were all 7 at attractive centres.", "barriers": "Missed. The cross-sections' own had a value for only 11, which missed by 0.02 eV on average, or as much as their size. Of the 16 classical barriers on the curves, 8 were under 0.1 eV, and the rest were 0.12 to 2.3 eV. So a high barrier or a small cross-section here doesn't show that the real capture is slow."}, "known_error": "A random sample, of 69 levels of 25 defects, was repeated in HSE06 in a cell about twice as large, at one k-point. In gaps over 2 eV the levels moved by 0.3% of the gap on average, the relaxation energies by 1.5% of their mean and the barriers by 5% of theirs. In narrower gaps those were 1.3%, 7% and 27%, the last mostly in a few cases. Cross-sections typically moved under twofold, but at worst by over 10⁵ (in Ge). By the later, fuller set of those repeats, about one in nine distances between the minima, and one in seven Huang–Rhys factors, moved by 10% or more. Searching 26 crossings in all coordinates changed their barriers by about 20% of their mean, and lowered 5 by over 0.1 eV. In a small cell, VASP's HSE06 repeated 172 sums of the two relaxation energies to 0.3% of their mean in the wider gaps, and to 0.5% in the narrower. In one more it ended in another electronic state, and was 55% higher. A barrier that rests on an extended curve is rough. Searching 47 defects again, with three times the random moves, found a state that was over 0.1 eV lower at 5 of their 154 stable charges (3%), all in oxides.", "definitions": "Q is the mass-weighted distance along the straight line from the higher charge's minimum (x = 0) to the lower's (x = 1). A charge's relaxation energy is its energy at the other's structure above its own minimum. Its phonon energy is from the cell's curvature along Q about that minimum, and its Huang–Rhys factor counts the phonons in its relaxation. A barrier on the curves is the least classical energy at which the two states meet, with the carrier at its band's edge. Tunnelling or a crossing off the line can make a real activation energy far lower, and a repulsive centre's field adds to it. Marcus's is (released − λ)²/4λ, for the mean relaxation energy λ, where the two are within twofold. A capture is inverted if it releases more than the final charge's relaxation energy. Light's energies are vertical ones, between the level and that band's edge. They're given where they lie in the gap and both charges keep the carrier on the defect, and don't show that it glows. A width is at half height, for a Gaussian. It takes one vibration along the line for all those in the cell, and so is narrower than they would give wherever soft and stiff ones both take part. A cross-section is for direct capture by many phonons alone, into one final structure, and is the coefficient over √(3kT/m), with the density-of-states mass. It leaves out capture through excited or hydrogen-like states, other vibrations, Auger capture and light, so a real one can be far larger. The carrier is taken to be in its band, though many oxides trap holes by themselves. A host's atom between the sites, with an empty site beside it, has sometimes just swung aside by about 1 Å, with its bonds whole. A small v is a vacancy.", "notes_with_values_in_HSE06_unless_they_name_another_method": ["This host has a very soft polar vibration, so its values depend more than most on the cell and the lattice.", "In this host HSE06 traps a hole with no defect, about 0.23 eV from its band's edge, and an electron about 0.21 eV from its own. So a defect binds one only by as much as its level is deeper than that.", "Some of these results are doubtful; see the notes after them."], "band_gap_eV": {"HSE06": 3.42, "DD-r²SCAN": 3.47, "HISS": 4.16, "r²SCAN": 2.22}, "level_above_valence_band_eV": {"HSE06": 3.06, "DD-r²SCAN": 3.09, "HISS": 3.34}, "distance_between_the_minima_u½Å": {"HSE06": 1.44, "DD-r²SCAN": 1.22, "HISS": 1.27}, "longest_move_of_an_atom_Å": {"HSE06": 0.1, "DD-r²SCAN": 0.09, "HISS": 0.12}, "part_of_each_relaxation_energy_from_ions_beyond_the_cell_eV": 0.26, "states": [{"charge": 0, "net_spin_μB": 0, "structure_in_HSE06": "One Zn lies on a 6-fold site of Ti, with 5 O at 1.98 to 2.06 Å. Of the host's other atoms, these have drawn together: O–O from 2.78 to 1.44 Å.", "relaxation_energy_eV": {"HSE06": 0.9, "DD-r²SCAN": 0.81, "HISS": 1.1}, "phonon_energy_meV": {"HSE06": 53, "DD-r²SCAN": 57, "HISS": 69}, "Huang_Rhys_factor": {"HSE06": 15.0, "DD-r²SCAN": 12.0, "HISS": 15.0}}, {"charge": -1, "net_spin_μB": 1, "structure_in_HSE06": "One Zn lies on a 6-fold site of Ti, with 5 O at 1.97 to 2.06 Å. Of the host's other atoms, these have drawn together: O–O from 2.78 to 1.44 Å.", "relaxation_is_a_rough_one_from_an_extended_curve_in": "HSE06, DD-r²SCAN and HISS", "relaxation_energy_eV": {"HSE06": 0.76, "DD-r²SCAN": 0.62, "HISS": 1.05}, "phonon_energy_meV": {"HSE06": 47, "DD-r²SCAN": 48, "HISS": 64}, "Huang_Rhys_factor": {"HSE06": 13.0, "DD-r²SCAN": 10.0, "HISS": 15.0}}], "electron_capture": {"reaction": "Zn_Ti(0) + e⁻ → Zn_Ti(-1)", "centre": "neutral", "energy_released_eV": {"HSE06": 0.36, "DD-r²SCAN": 0.39, "HISS": 0.81}, "barrier_rests_on_an_extended_curve_in": "HSE06, DD-r²SCAN and HISS", "barrier_on_the_curves_eV": {"HSE06": 0.06, "DD-r²SCAN": 0.02, "HISS": 0.01}, "Marcus's_barrier_eV": {"HSE06": 0.07, "DD-r²SCAN": 0.04, "HISS": 0.02}, "absorbed_light_that_frees_the_carrier_eV": {"HSE06": 1.26, "DD-r²SCAN": 1.19, "HISS": 1.91}, "direct_multiphonon_cross_section_at_300_K_cm²": {"HSE06": 1.4e-15, "DD-r²SCAN": 3.4e-15, "HISS": 3.7e-15}, "its_range_among_the_hybrids_in_decades": 0.4, "in_HSE06": {"coupling_eV_per_u½Å": 0.048, "coupling_taken_at": "Zn_Ti(-1)", "Sommerfeld_factor_at_300_K": 1.0, "coefficient_at_300_K_cm³_per_s": 1.7e-08, "cross_section_cm²": {"150 K": 1.7e-15, "450 K": 1.4e-15}, "its_activation_energy_near_300_K_eV": 0.0}}, "hole_capture": {"reaction": "Zn_Ti(-1) + h⁺ → Zn_Ti(0)", "centre": "attractive", "energy_released_eV": {"HSE06": 3.06, "DD-r²SCAN": 3.09, "HISS": 3.34}, "Marcus's_barrier_eV": {"HSE06": 1.5, "DD-r²SCAN": 1.97, "HISS": 1.2}, "emitted_light_eV": {"HSE06": 2.16, "DD-r²SCAN": 2.28, "HISS": 2.24}, "its_width_at_0_K_eV": {"HSE06": 0.57, "DD-r²SCAN": 0.57, "HISS": 0.66}, "doubts_on_the_cross_section": "In HSE06 the capture releases over three times its relaxation energy, where one vibration gives far too little, and other routes usually take over. The coupling along the line is very weak, as it is where symmetry forbids it, so other vibrations, or a band just past the edge, may carry the capture. An attractive centre often captures much faster through its hydrogen-like states.", "direct_multiphonon_cross_section_at_300_K_cm²": {"HSE06": "under 1e-24", "DD-r²SCAN": "under 1e-24", "HISS": "under 1e-24"}, "in_HSE06": {"coupling_eV_per_u½Å": 0.0001, "coupling_taken_at": "Zn_Ti(-1)", "Sommerfeld_factor_at_300_K": 1.3}}, "agreement_between_methods": {"the_level_lies": {"in the gap's upper half": "HSE06, DD-r²SCAN and HISS"}, "the_lower_barrier_on_the_curves_is": {"the electron's": "HSE06, DD-r²SCAN and HISS"}, "the_electron's_capture_is": {"not inverted": "HSE06, DD-r²SCAN and HISS"}, "the_hole's_capture_is": {"inverted": "HSE06, DD-r²SCAN and HISS"}, "range_of_λ_among_the_hybrids_as_percent_of_its_mean": 41}, "atoms_in_HSE06": {"orbital_that_takes_the_carrier": "By Löwdin's projections at x = 0.5 and one k-point, which can make like atoms differ, it has 54% on Ti4 (mostly d), 10% on Ti3 (mostly d) and 9% on Ti2 (mostly d), and 73% on the half of the atoms that is furthest from the defect.", "bonds_and_near_distances_that_change_most_Å_from_0_to_-1": ["O11–Ti4 1.904 → 2.030", "Ti1–O11 2.099 → 1.986", "O10–Ti4 1.921 → 2.022", "Ti2–O6 1.925 → 2.002", "Ti2–O10 1.956 → 1.880", "Ti2–O7 1.985 → 2.059"], "columns": "atom | place at x = 0, in Å from the defect's middle | move to x = 1, in Å | moments at x = 0 and 1, in μB | Bader charges likewise", "nearest_atoms": ["Zn1 | 0.00 0.00 0.00 | 0.00 0.00 0.00 | 0.00 0.00 | 1.43 1.42", "O1 | 0.75 -0.74 1.67 | 0.00 0.01 0.00 | 0.00 0.00 | -1.22 -1.22", "O2 | 0.88 -0.84 -1.56 | -0.01 0.01 0.00 | 0.00 0.00 | -1.20 -1.20", "O3 | -1.55 -1.32 0.10 | 0.00 0.00 0.00 | 0.00 0.00 | -1.18 -1.18", "O4 | 1.32 1.58 0.09 | 0.00 0.00 0.00 | 0.00 0.00 | -1.19 -1.19", "O5 | -1.01 1.03 -1.48 | 0.00 0.00 0.00 | 0.00 0.00 | -1.19 -1.19", "O6 | -3.30 1.53 -2.89 | -0.01 0.00 0.02 | 0.00 0.00 | -1.23 -1.24", "O7 | -1.50 3.32 -2.88 | 0.00 0.01 0.02 | 0.00 0.00 | -1.24 -1.24", "Ti1 | -4.78 0.07 -5.83 | 0.02 0.04 -0.01 | 0.00 0.02 | 2.45 2.45", "Ti2 | -2.40 2.36 -4.37 | -0.01 0.01 -0.07 | 0.00 0.07 | 2.45 2.42", "O8 | -1.50 3.32 -8.78 | 0.04 0.04 -0.06 | 0.00 0.01 | -1.22 -1.23", "O9 | -3.29 1.54 -8.77 | -0.04 -0.04 -0.06 | 0.00 0.01 | -1.22 -1.23", "O10 | -1.49 3.31 -5.83 | 0.03 0.03 0.07 | 0.00 0.01 | -1.23 -1.23", "O11 | -3.28 1.54 -5.83 | -0.05 -0.05 0.07 | 0.00 0.01 | -1.21 -1.23", "Ti3 | -2.39 2.44 -10.16 | 0.00 0.00 0.03 | 0.00 0.08 | 2.45 2.41", "Ti4 | -2.44 2.46 -7.26 | 0.04 -0.03 -0.03 | 0.00 0.69 | 2.45 2.17"]}, "curves_in_HSE06": {"columns": "x | Q in u½Å | the cell's energy in eV above its own minimum, of Zn_Ti(0) | of Zn_Ti(-1). Brackets mark a point that the curve leaves out, as one charge's electrons are changing their state there or before it, and a dash one that wasn't obtained.", "points": ["-1.80 | -2.59 | 2.619 | –", "-1.35 | -1.94 | 1.417 | (1.677)", "-0.91 | -1.31 | 0.615 | (0.915)", "-0.46 | -0.66 | 0.149 | (0.478)", "0.00 | 0.00 | 0.000 | (0.306)", "0.25 | 0.36 | 0.042 | (0.235)", "0.50 | 0.72 | 0.166 | 0.121", "0.75 | 1.08 | 0.367 | 0.032", "1.00 | 1.44 | 0.641 | 0.000", "2.03 | 2.91 | 2.482 | 0.604", "2.56 | 3.67 | 3.855 | 1.401", "3.11 | 4.47 | 5.602 | 2.601"]}, "host_crystal": {"primitive_cell_Å": ["0.0000 0.0000 2.9532", "4.5962 0.0000 0.0000", "0.0000 4.5962 0.0000"], "supercell_matrix": [[3, 0, 2], [-3, 2, 0], [-3, 0, 2]], "nearest_image_Å": 12.8, "means_over_directions_in_r²SCAN": {"optical_permittivity": 7.0, "static_permittivity": 562.0, "mean_longitudinal_optical_phonon_meV": 95}, "masses_of_one_band_and_valley_in_HSE06": {"electron": {"density_of_states": 0.89, "harmonic_mean": 0.84}, "hole": {"density_of_states": 2.6, "harmonic_mean": 2.6}}}, "notes_on_the_results": {"notes_with_values_in_HSE06_unless_they_name_another_method": ["This Zn_Ti(-1) lies 2.09 eV above the lowest that was found at that charge, and so is metastable. The level between the two charges' lowest states is at 0.98 eV from the valence band's edge.", "Zn_Ti(-1) is never the lowest charge (a negative U), by at least 0.33 eV: 0 and -2 are equal at 0.65 eV from the valence band's edge.", "In HSE06 the curves leave out one or more points at or between the minima, from where the energy or slope breaks from their trend, so barriers beyond that are less sure.", "In r²SCAN a carrier spread over the cell on relaxing, so there are no values."]}, "run_times": ["HSE06 relaxation and search for lower electronic states in our DFT code, 4 runs (144 atoms): 26 to 71 s each on one H100.", "HSE06 in our DFT code: both charges' relaxations, the points of both curves, and the searches for lower electronic states (144 atoms): 166 s on one H100.", "HSE06 relaxation of the perfect supercell, and band edges in the primitive cell, in our DFT code (144 atoms): 18 s on one H200.", "HSE06 electron–phonon couplings with the band edges in our DFT code (144 atoms): 88 s on one H100.", "DD-r²SCAN in our DFT code: both charges' relaxations, the points of both curves, and the searches for lower electronic states (144 atoms): 206 s on one H100.", "DD-r²SCAN relaxation of the perfect supercell, and band edges in the primitive cell, in our DFT code (144 atoms): 30 s on one H200.", "HISS in our DFT code: both charges' relaxations, the points of both curves, and the searches for lower electronic states (144 atoms): 257 s on one H100.", "HISS relaxation of the perfect supercell, and band edges in the primitive cell, in our DFT code (144 atoms): 29 s on one H100.", "r²SCAN in our DFT code: both charges' relaxations, the points of both curves, and the searches for lower electronic states (144 atoms): 706 s on 32 vCPUs (AMD EPYC 9755).", "r²SCAN relaxation of the perfect supercell, and band edges in the primitive cell, in our DFT code (144 atoms): 14 s on 32 vCPUs (AMD EPYC)."]}